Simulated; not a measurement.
{"formula": "TlAsH2Cl8", "space_group": "P-1", "property": "relaxed structure and formation energy", "method": {"name": "r²SCAN+rVV10", "program": "dft", "known_error": "On molecular and organic crystals with hydrogen in our tests, none with a Hubbard U, it put 14 formation energies 0.1 eV per atom below their measured enthalpies, and made volumes 5% too small, on average. Its competing phases and elements may have used any of our builds. Put on one zero, their energies agreed within 0.13 meV per atom in nine of ten, but about one magnetic run in fifty ended in another state."}, "notes": ["A learned potential took the relaxation's first steps, and DFT finished it. No distortion of lower symmetry was looked for, except any that an order of spins or orbitals brings, so the crystal may be unstable against one.", "The values with spin–orbit coupling rest on a further run, with no atom moved. All the others leave it out.", "The hull is built from a list of measured and predicted phases of these elements, in the same method. Most of those were relaxed by a learned potential and then loosely by DFT, which in a few left the potential's cell as it was.", "Without spin–orbit coupling, which lowers free atoms of Tl, Pb, Bi and Po, the cohesive energy is too high.", "A label such as Cl1 counts that element's sites, in the structure's order.", "Through its 6 Cl, Tl shares edges with 2 As. Through its 6 Cl, As shares edges with 2 Tl.", "Our list of phases has no other structure of this formula, so none was compared.", "Without spin–orbit coupling, the gap in r²SCAN+rVV10 of a halide of Tl or Pb is typically about 10% too narrow."], "structure": {"cell": {"a": 6.032, "b": 6.381, "c": 7.366, "alpha": 89.27, "beta": 90.03, "gamma": 87.82}, "sites": [["Tl", "1a", 0, 0, 0], ["As", "1b", 0, 0, 0.5], ["H", "2i", 0.2576, 0.676, 0.2726], ["Cl", "2i", 0.2168, 0.1831, 0.2626], ["Cl", "2i", 0.2486, 0.1424, 0.7346], ["Cl", "2i", 0.2565, 0.6744, 0.4688], ["Cl", "2i", 0.2597, 0.679, 0.0384]], "relaxed_in": "r²SCAN+rVV10", "before_relaxation": {"source": "a calculated one from the Alexandria database", "space_group": "P-1", "cell": {"a": 6.643, "b": 6.923, "c": 7.551, "alpha": 89.72, "beta": 89.78, "gamma": 83.5}, "sites": [["Tl", "1a", 0, 0, 0], ["As", "1b", 0, 0, 0.5], ["H", "2i", 0.2536, 0.6944, 0.2648], ["Cl", "2i", 0.1797, 0.1728, 0.2637], ["Cl", "2i", 0.2242, 0.1194, 0.7336], ["Cl", "2i", 0.2542, 0.6933, 0.4591], ["Cl", "2i", 0.2555, 0.6941, 0.0412]]}}, "values": {"formation_energy_eV_per_atom": -0.748, "energy_above_hull_meV_per_atom": 77, "cohesive_energy_eV_per_atom": 2.46, "band_gap_eV": 2.04, "gap_is_direct": false, "least_direct_gap_eV": 2.27, "density_g_per_cm3": 3.31, "volume_Å3_per_atom": 23.61, "magnetic_order": "none", "formation_energy_with_spin_orbit_eV_per_atom": -0.741, "band_gap_with_spin_orbit_eV": 2.06, "least_direct_gap_with_spin_orbit_eV": 2.28, "dimensions_of_bonding": 1, "is_polar": false, "nearest_neighbours_Å": {"H–Cl": 1.45, "As–Cl": 2.49, "Tl–Cl": 2.54}, "neighbours": {"Tl": "6 Cl (2 at 2.54 and 4 at 2.64 Å) [TlCl₆ octahedron, angles 85 to 95°]", "As": "6 Cl (4 at 2.49 and 2 at 2.56 Å) [AsCl₆ octahedron]", "H": "2 Cl at 1.45 and 1.72 Å (180° apart)", "Cl1 and Cl2": "1 As at 2.49 Å and 1 Tl at 2.64 Å (As–Cl–Tl 92°)", "Cl3": "1 H at 1.45 Å and 1 As at 2.56 Å", "Cl4": "1 H at 1.72 Å and 1 Tl at 2.54 Å"}, "lowest_mixture_of_other_formulas": [{"formula": "AsCl3", "space_group": "P2_12_12_1", "share_of_atoms": 0.333, "formation_energy_eV_per_atom": -0.905, "structure_is_from": "the Materials Project"}, {"formula": "HCl", "space_group": "Cmc2_1", "share_of_atoms": 0.333, "formation_energy_eV_per_atom": -0.632, "structure_is_from": "the Materials Project"}, {"formula": "TlCl3", "space_group": "C2/m", "share_of_atoms": 0.333, "formation_energy_eV_per_atom": -0.939, "structure_is_from": "the Materials Project"}], "energy_above_that_mixture_meV_per_atom": 77}, "notes_on_the_results": {"notes": ["The strongest bonds, judged by their lengths, form chains, and the shortest contact between those is H–Cl at 3.17 Å. Between atoms other than H it is Cl–Cl at 3.52 Å.", "The formation energy is relative to hcp Tl, grey As, H₂ molecules and Cl₂ molecules.", "No moments survive from a start with parallel spins.", "The band gap is indirect, from the zone-boundary point k = (0.5, 0, −0.5) to Γ. The least direct gap lies at a point near k = (0.17, 0.22, 0.01). Here k is in the reciprocal axes of the conventional cell."]}, "run_times": {"relaxation_and_ground_state": ["The learned potential PET-MAD, first guess at the structure, which DFT may not use (12 atoms): 11 s on 4 vCPUs (AMD EPYC).", "r²SCAN+rVV10 single point (12 atoms, 36 k-points, spin-polarised): 5 s on 16 vCPUs (AMD EPYC).", "r²SCAN+rVV10 single point (12 atoms, 24 k-points): 5 s on 4 vCPUs (AMD EPYC).", "r²SCAN+rVV10 relaxation, 2 runs (12 atoms): 6 s (144 k-points, 2 steps) and 10 s (36 k-points, 11 steps) on 16 vCPUs (AMD EPYC).", "r²SCAN+rVV10 single point with band energies, 2 runs (12 atoms, 36 k-points): 4 s (bands at 44 k-points) and 6 s (bands at 129 k-points) on 16 vCPUs (AMD EPYC).", "r²SCAN+rVV10 single point with band energies (12 atoms, 36 k-points, bands at 15 k-points): 6 s on 4 vCPUs (AMD EPYC).", "r²SCAN+rVV10+SOC single point with band energies (12 atoms, 24 k-points, bands at 15 k-points): 5 s on 16 vCPUs (AMD EPYC).", "Together these used 11 vCPU-minutes."]}}